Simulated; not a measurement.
{"property": "capture of carriers at a defect's level", "host": "wurtzite AlN", "formula": "AlN", "space_group": "P6_3mc", "defect": "S on a site of N next to an interstitial N", "symbol": "S_N–N_i", "level": "(+2/+1)", "series": ["Capture at the levels of S_N–N_i in wurtzite AlN", "Capture at the (+2/+1) level of S_N in wurtzite AlN, alone and with a neighbouring defect", "Capture at the (+2/+1) level of N_i in wurtzite AlN, alone and with a neighbouring defect"], "method": "Every value is calculated by DFT, and not measured, in our plane-wave PAW DFT code. Each is under its method's name: the screened hybrid HSE06; DD-r²SCAN, which is r²SCAN with a share of 1/ε∞ = 0.236 of unscreened exact exchange; the middle-range hybrid HISS; or plain r²SCAN, whose gap is too narrow. The cell has 160 sites, on r²SCAN's lattice, with one mean-value k-point and smooth cutoffs centred on 480 eV (HSE06 and HISS) and 510 eV (DD-r²SCAN and r²SCAN). Each charge's start came from a search of many sites, shapes and spins in r²SCAN and HSE06, on an earlier build, or from further HSE06 relaxations that bettered it. HSE06 relaxed those starts. To find two states that a downhill path joins, one charge's structure is then given the other charge and relaxed. Each method relaxed both states at those spins, and followed each along the line through the minima, with closed shells kept unpolarised. Lower electronic states were searched for at both minima's structures, and not at the other points. The points take a looser SCF tolerance than the default, which moved a test's energy by under 0.2 meV. Where the carrier leaves its orbital on the defect, the difference of the two curves is extended as a straight line. Levels have Kumagai and Oba's correction (Phys. Rev. B 89, 195205), and count from that method's own band edges. The ions beyond the cell are added, as a second vibration that a point charge displaces, to the relaxation energies, Huang–Rhys factors, light, barriers and cross-sections. Cross-sections follow Alkauskas, Yan and Van de Walle (Phys. Rev. B 90, 075202), on each method's anharmonic curves. All take HSE06's electron–phonon coupling with the bands within 26 meV of the edge, uncorrected for the cell's charge, and a point charge's Sommerfeld factor at HSE06's harmonic mean mass. That analysis is by our own code. There is no spin–orbit coupling, dispersion term, vibrational entropy or narrowing of the gap by vibrations.", "lab_check": {"result": "This kind missed most of the marks that were set before it was compared with measurements. Only its levels passed. The figures are HSE06's, mostly for Si, Ge and GaN, and no gate oxide or silicon nitride was checked.", "levels": "Passed in HSE06 and DD-r²SCAN, and missed in the other two. 55 of 57 were found, and missed by 0.13 eV on average (10% of the gap), and by up to 0.67. DD-r²SCAN's missed by 0.13, HISS's by 0.18 and r²SCAN's by 0.28. Differences within a host missed by 0.14 eV, which is 90% of their mean size, though those over 0.2 eV had the right sign in 93% of pairs. The only three in oxides (Ga₂O₃ and ZnO) were all about 0.4 eV too shallow (34 to 71% of their depth). HSE06's gaps of GaN and AlN are 8% too narrow, and the other hybrids' 5 to 16% too wide. Oxides' gaps may be further off.", "relaxation_energies": "Missed. 20 were too large by 0.17 eV on average (53% of the measured mean), as an offset and not a factor, and the other hybrids' were larger still. In GaN about 0.07 eV of that comes from how the measured ones are defined. Changes within a host were good to 28%, and those over 0.1 eV had the right sign in 96% of pairs. Ten phonon energies were 37% too low, largely as they leave out the ions beyond the cell.", "light": "Missed. All 16 energies were too low, by 0.45 eV on average (17%; DD-r²SCAN's missed by 12% and HISS's by 11%) and by up to 1.3 in ZnO, though changes over 0.2 eV within a host all had the right sign. Ten widths in GaN were within 11% on average, but their order was unreliable.", "cross_sections": "Missed badly. 30 of 44 got a value. The 16 that release under three times their relaxation energy were off by a median factor of 10, and by up to 10⁵. The other 14 were off by a median factor of about 6,000, and by up to 10¹⁰ or more, nearly all too low, as were all 7 at attractive centres.", "barriers": "Missed. The cross-sections' own had a value for only 11, which missed by 0.02 eV on average, or as much as their size. Of the 16 classical barriers on the curves, 8 were under 0.1 eV, and the rest were 0.12 to 2.3 eV. So a high barrier or a small cross-section here doesn't show that the real capture is slow."}, "known_error": "A random sample, of 69 levels of 25 defects, was repeated in HSE06 in a cell about twice as large, at one k-point. In gaps over 2 eV the levels moved by 0.3% of the gap on average, the relaxation energies by 1.5% of their mean and the barriers by 5% of theirs. In narrower gaps those were 1.3%, 7% and 27%, the last mostly in a few cases. Cross-sections typically moved under twofold, but at worst by over 10⁵ (in Ge). By the later, fuller set of those repeats, about one in nine distances between the minima, and one in seven Huang–Rhys factors, moved by 10% or more. Searching 26 crossings in all coordinates changed their barriers by about 20% of their mean, and lowered 5 by over 0.1 eV. In a small cell, VASP's HSE06 repeated 172 sums of the two relaxation energies to 0.3% of their mean in the wider gaps, and to 0.5% in the narrower. In one more it ended in another electronic state, and was 55% higher. A barrier that rests on an extended curve is rough. Searching 61 defects again, with three times the random moves, found a lower state at 7 of their 183 stable charges (4%).", "definitions": "Q is the mass-weighted distance along the straight line from the higher charge's minimum (x = 0) to the lower's (x = 1). A charge's relaxation energy is its energy at the other's structure above its own minimum. Its phonon energy is from the cell's curvature along Q about that minimum, and its Huang–Rhys factor counts the phonons in its relaxation. A barrier on the curves is the least classical energy at which the two states meet, with the carrier at its band's edge. Tunnelling or a crossing off the line can make a real activation energy far lower, and a repulsive centre's field adds to it. Marcus's is (released − λ)²/4λ, for the mean relaxation energy λ, where the two are within twofold. A capture is inverted if it releases more than the final charge's relaxation energy. Light's energies are vertical ones, between the level and that band's edge. They're given where they lie in the gap and both charges keep the carrier on the defect, and don't show that it glows. A width is at half height, for a Gaussian. It takes one vibration along the line for all those in the cell, and so is narrower than they would give wherever soft and stiff ones both take part. A cross-section is for direct capture by many phonons alone, into one final structure, and is the coefficient over √(3kT/m), with the density-of-states mass. It leaves out capture through excited or hydrogen-like states, other vibrations, Auger capture and light, so a real one can be far larger. The carrier is taken to be in its band, though many oxides trap holes by themselves. A host's atom between the sites, with an empty site beside it, has sometimes just swung aside by about 1 Å, with its bonds whole. A small v is a vacancy.", "notes_with_values_in_HSE06_unless_they_name_another_method": ["Some of these results are doubtful; see the notes after them."], "band_gap_eV": {"HSE06": 5.59, "DD-r²SCAN": 6.65, "HISS": 6.62, "r²SCAN": 4.91}, "level_above_valence_band_eV": {"HSE06": 1.18, "DD-r²SCAN": 1.68, "HISS": 1.57, "r²SCAN": 0.7}, "distance_between_the_minima_u½Å": {"HSE06": 1.45, "DD-r²SCAN": 1.48, "HISS": 1.52, "r²SCAN": 1.36}, "longest_move_of_an_atom_Å": {"HSE06": 0.18, "DD-r²SCAN": 0.19, "HISS": 0.19, "r²SCAN": 0.18}, "part_of_each_relaxation_energy_from_ions_beyond_the_cell_eV": 0.2, "states": [{"charge": 2, "net_spin_μB": 2, "structure_in_HSE06": "One N lies 0.63 Å from a 4-fold site of N, with 1 N at 1.26 Å and 2 Al at 1.92 to 1.93 Å. Those two atoms are 5.34 Å apart. Of the host's other atoms, these have drawn together: N–Al from 3.08 to 2.27 Å. Of the host's other atoms, these have drawn apart: Al–N from 1.90 to 2.78 Å and Al–N from 1.89 to 2.60 Å.", "relaxation_energy_eV": {"HSE06": 1.08, "DD-r²SCAN": 1.17, "HISS": 1.24, "r²SCAN": 0.94}, "phonon_energy_meV": {"HSE06": 58, "DD-r²SCAN": 59, "HISS": 60, "r²SCAN": 58}, "Huang_Rhys_factor": {"HSE06": 17.0, "DD-r²SCAN": 18.0, "HISS": 19.0, "r²SCAN": 15.0}}, {"charge": 1, "net_spin_μB": 1, "structure_in_HSE06": "One S lies on a 4-fold site of N, with 4 Al at 2.20 to 2.34 Å. One N lies 0.71 Å from a 4-fold site of N, with 1 N at 1.35 Å and 3 Al at 1.86 to 1.95 Å. Those two atoms are 4.28 Å apart. Of the host's other atoms, these have drawn apart: Al–N from 1.89 to 2.57 Å and N–Al from 1.89 to 2.61 Å.", "relaxation_energy_eV": {"HSE06": 1.26, "DD-r²SCAN": 1.34, "HISS": 1.4, "r²SCAN": 1.16}, "phonon_energy_meV": {"HSE06": 71, "DD-r²SCAN": 72, "HISS": 72, "r²SCAN": 71}, "Huang_Rhys_factor": {"HSE06": 17.0, "DD-r²SCAN": 18.0, "HISS": 18.0, "r²SCAN": 15.0}}], "electron_capture": {"reaction": "S_N–N_i(+2) + e⁻ → S_N–N_i(+1)", "centre": "attractive", "energy_released_eV": {"HSE06": 4.41, "DD-r²SCAN": 4.97, "HISS": 5.05, "r²SCAN": 4.21}, "barrier_rests_on_an_extended_curve_in": "r²SCAN", "barrier_on_the_curves_eV": {"DD-r²SCAN": "over 2.5", "HISS": "over 2.5"}, "Marcus's_barrier_eV": {"HSE06": 2.25, "DD-r²SCAN": "over 2.5", "HISS": "over 2.5", "r²SCAN": 2.37}, "emitted_light_eV": {"HSE06": 3.16, "DD-r²SCAN": 3.63, "HISS": 3.65, "r²SCAN": 3.05}, "its_width_at_0_K_eV": {"HSE06": 0.7, "DD-r²SCAN": 0.72, "HISS": 0.73, "r²SCAN": 0.69}, "absorbed_light_that_frees_the_carrier_eV": {"HSE06": 5.5, "DD-r²SCAN": 6.13, "HISS": 6.29}, "doubts_on_the_cross_section": "In HSE06 the capture releases over three times its relaxation energy, where one vibration gives far too little, and other routes usually take over. An attractive centre often captures much faster through its hydrogen-like states.", "direct_multiphonon_cross_section_at_300_K_cm²": {"HSE06": "under 1e-24", "DD-r²SCAN": "under 1e-24", "HISS": "under 1e-24", "r²SCAN": "under 1e-24"}, "in_HSE06": {"coupling_eV_per_u½Å": 0.03, "coupling_taken_at": "S_N–N_i(+1)", "Sommerfeld_factor_at_300_K": 22.0}}, "hole_capture": {"reaction": "S_N–N_i(+1) + h⁺ → S_N–N_i(+2)", "centre": "repulsive", "energy_released_eV": {"HSE06": 1.18, "DD-r²SCAN": 1.68, "HISS": 1.57, "r²SCAN": 0.7}, "barrier_on_the_curves_eV": {"HSE06": 0.0, "DD-r²SCAN": 0.08, "HISS": 0.03, "r²SCAN": 0.02}, "Marcus's_barrier_eV": {"HSE06": 0.0, "DD-r²SCAN": 0.04, "HISS": 0.01, "r²SCAN": 0.03}, "emitted_light_eV": {"HSE06": 0.1, "DD-r²SCAN": 0.51, "HISS": 0.33}, "absorbed_light_that_frees_the_carrier_eV": {"HSE06": 2.44, "DD-r²SCAN": 3.02, "HISS": 2.97, "r²SCAN": 1.85}, "direct_multiphonon_cross_section_at_300_K_cm²": {"HSE06": 1.7e-19, "DD-r²SCAN": 4.8e-20, "HISS": 1.1e-19, "r²SCAN": 9.3e-20}, "its_range_among_the_hybrids_in_decades": 0.5, "in_HSE06": {"coupling_eV_per_u½Å": 0.0056, "coupling_taken_at": "S_N–N_i(+2)", "Sommerfeld_factor_at_300_K": 0.0011, "coefficient_at_300_K_cm³_per_s": 1.6e-12, "cross_section_cm²": {"150 K": 2.2e-20, "450 K": 4e-19}, "its_activation_energy_near_300_K_eV": 0.06}}, "agreement_between_methods": {"the_level_lies": {"in the gap's lower half": "HSE06, DD-r²SCAN, HISS and r²SCAN"}, "the_lower_barrier_on_the_curves_is": {"the hole's": "HSE06, DD-r²SCAN, HISS and r²SCAN"}, "the_electron's_capture_is": {"inverted": "HSE06, DD-r²SCAN, HISS and r²SCAN"}, "the_hole's_capture_is": {"inverted": "HSE06, DD-r²SCAN and HISS", "not inverted": "r²SCAN"}, "range_of_λ_among_the_hybrids_as_percent_of_its_mean": 12}, "atoms_in_HSE06": {"orbital_that_takes_the_carrier": "By Löwdin's projections at x = 0.5 and one k-point, which can make like atoms differ, it has 43% on N2 (mostly p) and 26% on N1 (mostly p), and 3% on the half of the atoms that is furthest from the defect.", "bonds_and_near_distances_that_change_most_Å_from_+2_to_+1": ["N2–Al6 2.268 → 1.953", "N1–N2 1.261 → 1.354", "S1–Al6 2.259 → 2.341", "N1–Al2 1.925 → 1.846", "N1–Al1 1.916 → 1.838", "Al7–N2 1.923 → 1.861"], "columns": "atom | place at x = 0, in Å from the defect's middle | move to x = 1, in Å | moments at x = 0 and 1, in μB | Bader charges likewise", "nearest_atoms": ["N1 | 0.20 -0.12 -2.66 | 0.04 -0.03 0.01 | 0.79 0.53 | -0.86 -1.11", "S1 | -0.20 0.12 2.66 | 0.00 0.00 -0.06 | 0.00 0.00 | -1.70 -1.70", "N2 | -0.60 0.36 -1.82 | 0.06 -0.03 0.17 | 0.66 0.20 | -1.03 -1.50", "Al1 | 1.64 -0.95 -1.70 | -0.02 0.01 -0.02 | 0.06 0.02 | 2.48 2.48", "Al2 | -0.14 0.08 -4.55 | -0.01 0.00 0.11 | 0.06 0.03 | 2.49 2.49", "Al3 | 1.58 -0.92 3.42 | -0.01 0.01 -0.01 | 0.00 0.00 | 2.46 2.46", "Al4 | -2.00 -0.92 3.42 | 0.01 0.01 -0.02 | 0.00 0.00 | 2.46 2.46", "Al5 | -0.21 2.20 3.43 | 0.00 -0.02 -0.02 | 0.00 0.00 | 2.46 2.46", "Al6 | -0.24 0.14 0.40 | 0.01 0.00 -0.14 | 0.03 0.01 | 2.48 2.49", "Al7 | -0.26 2.23 -1.57 | -0.03 -0.06 -0.01 | 0.05 0.03 | 2.48 2.48"]}, "curves_in_HSE06": {"columns": "x | Q in u½Å | the cell's energy in eV above its own minimum, of S_N–N_i(+2) | of S_N–N_i(+1). Brackets mark a point that the curve leaves out, as one charge's electrons are changing their state there or before it, and a dash one that wasn't obtained.", "points": ["-1.80 | -2.61 | 2.582 | 6.542", "-1.30 | -1.89 | 1.389 | 4.739", "-0.84 | -1.22 | 0.594 | 3.223", "-0.40 | -0.58 | 0.137 | 1.972", "0.00 | 0.00 | 0.000 | 1.057", "0.25 | 0.36 | 0.054 | 0.616", "0.50 | 0.72 | 0.217 | 0.285", "0.75 | 1.09 | 0.492 | 0.074", "1.00 | 1.45 | 0.884 | 0.000", "1.35 | 1.95 | 1.633 | 0.162", "1.66 | 2.40 | (2.468) | 0.630", "1.95 | 2.83 | – | 1.439", "2.24 | 3.24 | – | 2.651"]}, "host_crystal": {"primitive_cell_Å": ["3.1071 0.0000 0.0000", "-1.5536 2.6908 0.0000", "0.0000 0.0000 4.9789"], "supercell_matrix": [[-4, 0, 0], [1, -2, 2], [2, 5, 0]], "nearest_image_Å": 12.4, "means_over_directions_in_r²SCAN": {"optical_permittivity": 4.24, "static_permittivity": 8.23, "mean_longitudinal_optical_phonon_meV": 113}, "masses_of_one_band_and_valley_in_HSE06": {"electron": {"density_of_states": 0.3, "harmonic_mean": 0.3}, "hole": {"density_of_states": 1.6, "harmonic_mean": 0.64}}}, "notes_on_the_results": {"notes_with_values_in_HSE06_unless_they_name_another_method": ["In the search for starts this pair at +2 lay above its separated parts at every Fermi level, so there it isn't bound, and would last only while they can't move.", "At the charge +2 the two parts aren't bonded to each other, but lie on opposite sides of one Al.", "At the charge +1 the two parts aren't bonded to each other, but lie on opposite sides of one Al."]}, "run_times": ["HSE06 relaxation and search for lower electronic states in our DFT code, 3 runs (161 atoms): 16 to 24 s each on one H100.", "HSE06 in our DFT code: both charges' relaxations, the points of both curves, and the searches for lower electronic states (161 atoms): 125 s on one H100.", "HSE06 relaxation of the perfect supercell, and band edges in the primitive cell, in our DFT code (160 atoms): 16 s on one H200.", "HSE06 electron–phonon couplings with the band edges in our DFT code (161 atoms): 94 s on one H100.", "DD-r²SCAN in our DFT code: both charges' relaxations, the points of both curves, and the searches for lower electronic states (161 atoms): 173 s on one H100.", "DD-r²SCAN relaxation of the perfect supercell, and band edges in the primitive cell, in our DFT code (160 atoms): 17 s on one H200.", "HISS in our DFT code: both charges' relaxations, the points of both curves, and the searches for lower electronic states (161 atoms): 185 s on one H100.", "HISS relaxation of the perfect supercell, and band edges in the primitive cell, in our DFT code (160 atoms): 34 s on one H200.", "r²SCAN in our DFT code: both charges' relaxations, the points of both curves, and the searches for lower electronic states (161 atoms): 786 s on 32 vCPUs (AMD EPYC 9755).", "r²SCAN relaxation of the perfect supercell, and band edges in the primitive cell, in our DFT code (160 atoms): 12 s on one H200."]}